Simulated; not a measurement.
{"formula": "Mn(BF4)F", "space_group": "C2/c", "property": "magnetic ordering temperature, exchange couplings and magnons", "method": {"name": "r²SCAN+U (U = 1.7 eV on Mn) fit to collinear orders' energies, with a classical Monte Carlo", "program": "The DFT code and UppASD 6.0.2", "known_error": "On oxides and fluorides with a U it was mostly too low, and came within a quarter of the measured ordering temperature for 7 of 9 in our first test but only 1 of 11 in a second, where it gave 0.1 to 2 times the measured one, and it was far too high for a ferromagnetic iodide."}, "notes": ["These values belong to the calculated collinear order, which may well not be the real one, and another order would have others.", "The couplings are from the energies of collinear orders, with the relaxed crystal held. 16 runs were made, in cells of up to 28 atoms. The k-meshes have 30 to 63 points.", "The magnons are from linear spin-wave theory without anisotropy.", "The Curie–Weiss temperature is much rougher than an ordering temperature, and can have the wrong sign where couplings compete.", "A coupling's neighbours are the number of such pairs that an atom of its first site has, on average.", "With the same couplings, quantum spins S would have mean-field and Curie–Weiss temperatures (S + 1)/S times as large as these classical ones.", "With a U the couplings and magnons may still be too strong. Classical spins order too low, which can hide that in the temperature.", "The remaining notes are on the crystal's structure and ground state.", "In our tests on five chlorides and bromides, the gap in r²SCAN with a U was up to 1.5 eV too narrow. We have tested no fluoride, whose gap may be several eV too narrow.", "r²SCAN+U can choose the wrong magnetic order, or give one to a crystal that really has none."], "caution": "Some of these results are doubtful; see the notes after them.", "structure": {"cell": {"a": 7.731, "b": 7.23, "c": 7.581, "beta": 119.98}, "sites": [["Mn", "4a", 0, 0, 0], ["B", "4e", 0, 0.402, 0.25], ["F", "4e", 0, 0.9201, 0.25], ["F", "8f", 0.0135, 0.2902, 0.4082], ["F", "8f", 0.1699, 0.5134, 0.3256]], "relaxed_in": "r²SCAN+U (U = 1.7 eV on Mn)", "starting_structure": "a calculated one from the Alexandria database"}, "values": {"neel_temperature_K": 8.9, "mean_field_temperature_K": 39, "curie_weiss_temperature_K": -40, "model_keeps_the_order": true, "magnon_bandwidth_meV": 4.1, "fastest_magnon_speed_km_per_s": 2.3, "slowest_magnon_speed_km_per_s": 0.13, "mean_spins_with_what_they_induce_μB": {"Mn": 5.0}, "chief_couplings": [{"pair": "Mn–Mn", "distance_Å": 3.79, "neighbours": 2, "spins": "opposed", "J_meV": -4.91}, {"pair": "Mn–Mn", "distance_Å": 5.27, "neighbours": 4, "spins": "opposed", "J_meV": -0.02}, {"pair": "Mn–Mn", "distance_Å": 5.29, "neighbours": 2, "spins": "parallel", "J_meV": -0.03}, {"pair": "Mn–Mn", "distance_Å": 6.7, "neighbours": 2, "spins": "opposed", "J_meV": -0.16}]}, "ground_state": {"method": "r²SCAN+U", "program": "dft", "energy_above_hull_meV_per_atom": 15, "magnetic_order": "antiferromagnetic"}, "notes_on_the_results": {"notes": ["They are fitted to E = −Σ J e·e over pairs of unit vectors, so a positive J favours parallel spins. There are 7 couplings, out to 7.5 Å, which take in those of longer bonds. Of the couplings, 3 are too small to tell from none, and taken as none. The fit misses the energies by 0.01 meV per spin, where those energies span 10 meV per spin.", "All of one atom's couplings add up to: Mn +10.2 meV. In such a sum each counts as positive where it favours this order. In the model, parallel spins lie 10 meV per spin above this order, with the structure held.", "In the model this order is stable against every small turn, so no spiral, canting or other order lies lower.", "In one direction its order has next to no stiffness, since its layers or chains are hardly coupled or since couplings cancel, and a lone layer or chain of such spins never quite orders. So the Monte Carlo's figure is only an estimate: the temperature at which the order spreads across the finite sample that was simulated, or across one of its layers. Whether and where the real crystal orders would depend on its anisotropy and on quantum fluctuations, which are left out."]}, "run_times": {"this_property": ["r²SCAN+U single point, 15 runs (spin-polarised): from 7 s (14 atoms, 63 k-points) to 30 s (28 atoms, 30 k-points) on 16 vCPUs, summing to 3.0 min.", "r²SCAN+U single point (14 atoms, 63 k-points, spin-polarised): 16 s on 4 vCPUs (AMD EPYC).", "UppASD, classical Heisenberg Monte Carlo temperature scan with the model's ground state and spin waves (2 spins and 10 couplings per cell, supercells of some thousands of spins): 40 s on 16 vCPUs (AMD EPYC).", "Together these used 59 vCPU-minutes."]}}